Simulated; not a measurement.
{"formula": "Sn4Se3S", "space_group": "Pm", "property": "spin–orbit splittings at the band edges", "method": {"name": "r²SCAN with spin–orbit coupling", "program": "dft", "known_error": "In our tests on 11 semiconductors with no atom heavier than tellurium, r²SCAN's split-off energies were typically 5% under the measured ones (in Carrier and Wei, arXiv:cond-mat/0403409), while its gaps are usually too narrow, and its spin splittings have had only one test against measurement (Sakano et al., arXiv:1205.3005)."}, "notes": ["The bands, and so the gap, were made self-consistent with spin–orbit coupling, with no atom moved.", "Coordinates of k are in the reciprocal axes of the conventional cell."], "caution": "The crystal's structure or ground state is in some doubt; see the notes after the results.", "values": {"r²SCAN_gap_without_the_coupling_eV": 0.86, "r²SCAN_gap_with_the_coupling_eV": 0.82, "valence_top_at": "near k = (0.46, 0, −0.14)", "conduction_bottom_at": "near k = (0, 0.33, 0)", "valence_spin_splitting_meV": 15, "conduction_spin_splitting_meV": 15}, "measured": ["Measured on Sn4Se3S (alloy, Pnma): band gap 0.94 eV (300 K).", "Measured on Sn4Se3S (alloy, Pnma): band gap 0.99 eV (77 K)."], "structure": {"cell": {"a": 4.559, "b": 4.079, "c": 11.425, "beta": 90.15}, "sites": [["Sn", "1a", 0, 0, 0], ["Sn", "1a", 0.2405, 0, 0.502], ["Sn", "1b", 0.4662, 0.5, 0.2595], ["Sn", "1b", 0.7451, 0.5, 0.7711], ["Se", "1a", 0.3438, 0, 0.7416], ["Se", "1a", 0.8715, 0, 0.2362], ["Se", "1b", 0.8398, 0.5, 0.5332], ["S", "1b", 0.3674, 0.5, 0.0335]], "relaxed_in": "r²SCAN+rVV10", "starting_structure": "a calculated one from the Open Quantum Materials Database"}, "ground_state": {"method": "r²SCAN+rVV10", "program": "dft", "energy_above_hull_meV_per_atom": 3, "magnetic_order": "none"}, "notes_on_the_results": {"notes": ["Without the coupling, neither edge is a threefold level that lies clear of the other bands, so no split-off energy is given.", "Spins at the valence edge: the band's two branches lie 15 meV apart. The edge lies 0.094 Å⁻¹ from the zone-boundary point k = (0.5, 0, 0), where time reversal makes them meet, and 34 meV higher than the band there. That is more than the splitting, so the edge has been moved by something else, and no linear coefficient describes it. Close to that point the band's branches part by 2αk, with α of 0.20 eV Å roughly along [1 0 0], 0.16 along [0 1 0], and next to nothing at right angles to both, which doesn't count as the edge's.", "Spins at the conduction edge: the band's two branches lie 15 meV apart, with their spins roughly along [3 0 1]. The edge is a valley away from the k-points at which time reversal makes them meet, so it has no linear coefficient. Of such points the band comes nearest to the edge at Γ, 198 meV higher, near which its branches part by 2αk, with α of 0.08 eV Å along [1 0 −1] and next to nothing across it.", "The remaining notes are on the crystal's structure and ground state.", "At its size, the gap in r²SCAN+rVV10 is typically 20 to 40% too narrow, by our tests, and can be under half the real one."]}, "run_times": {"this_property": ["r²SCAN single point, 2 runs (8 atoms): 11 s (50 k-points) and 22 s (192 k-points) on 4 vCPUs (AMD EPYC).", "r²SCAN single point with band energies (8 atoms, 100 k-points, bands at 177 k-points): 13 s on 16 vCPUs (AMD EPYC).", "r²SCAN single point with band energies, 2 runs (8 atoms, 100 k-points): 15 s (bands at 26 k-points) and 20 s (bands at 40 k-points) on 4 vCPUs (AMD EPYC).", "r²SCAN+SOC single point with band energies (8 atoms, 72 k-points, with a search for the band edges over many further k-points): 52 s on 16 vCPUs (AMD EPYC).", "Together these used 22 vCPU-minutes."]}}